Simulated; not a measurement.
{"formula": "Hf3FeAl12", "space_group": "P4/mmm", "property": "orbital make-up of the electronic states", "method": {"name": "r²SCAN, with Löwdin's projections of the states", "program": "our DFT code", "known_error": "In our tests on 61 crystals, our DFT code and VASP agreed within 0.05 eV on a centre and 1 point on a share nine times in ten, but another choice of orbitals often changes a share by 10 to 60% of itself, and typically moves a centre by 0.1 eV, or by 0.3 for an early metal's d and 0.7 for a metal's p."}, "notes": ["Our DFT code projects the states on free atoms' orbitals, made orthogonal by Löwdin's method, and our own script averages over energy, so counts and shares are approximate.", "A shell's centre is the mean energy of the middle 80% of its filled states, over all its element's atoms, and its marks are the means around their 10% and 90% points. Its count includes its share of the bonds, so a formally empty shell has one too.", "Energies are from the Fermi level, and states are counted down to −12 eV, or −17 for Hf 5d and Al 3p. A shell may have gaps between its marks, so its centre is a mean and needn't be a level. Weight in a distant band can pull a mark far out, and the centre too.", "Densities of states are of both spins, and are converged to about 5%, except beside narrow peaks and in dips. Those at the Fermi level are averaged over about 0.1 eV, so beside a steep edge they take in its tail.", "The rest of the states lies in shells that aren't named, such as most elements' outer s, or in no orbital, as between the atoms. Most metals' empty p shells aren't projected on, so their neighbours' counts and shares take in part of that weight.", "These states are calculated without spin–orbit coupling, which would split Hf 5d.", "The remaining notes are on the crystal's structure and ground state.", "r²SCAN puts the magnetic metals Cr, Fe and Co too low in energy beside many of their compounds, so one that has been made can seem unstable, most of all where that element is among its competing phases.", "A non-collinear magnetic order, of which none was calculated, may be lower.", "r²SCAN can give a metal moments that are too large, or that the real one lacks, and can choose the wrong order."], "values": {"filled_shells": {"Hf 5d": {"electrons_per_atom": 3.6, "centre_eV": -2.86, "lower_mark_eV": -6.1, "upper_mark_eV": -0.7}, "Fe 3d": {"electrons_per_atom": 7.0, "centre_eV": -2.3, "lower_mark_eV": -4.2, "upper_mark_eV": -0.6}, "Al 3p": {"electrons_per_atom": 2.1, "centre_eV": -4.31, "lower_mark_eV": -8.5, "upper_mark_eV": -1.3}}, "states_at_the_fermi_level_per_eV_per_atom": 0.32, "mean_states_per_eV_per_atom_in_ranges_from_the_fermi_level": {"−1.5 to 0 eV": 0.36, "−0.3 to 0 eV": 0.33, "0 to 0.3 eV": 0.37, "0 to 1.5 eV": 0.5}, "shares_at_the_fermi_level_percent": {"Hf 5d": 34, "Al 3p": 33, "Fe 3d": 10, "the rest": 23}, "states_at_the_fermi_level_per_eV_per_atom_of_its_element": {"Hf 5d": 0.57, "Fe 3d": 0.52, "Al 3p": 0.14}}, "structure": {"cell": {"a": 4.028, "c": 15.836}, "sites": [["Hf", "1a", 0, 0, 0], ["Hf", "2g", 0, 0, 0.258], ["Fe", "1b", 0, 0, 0.5], ["Al", "1c", 0.5, 0.5, 0], ["Al", "1d", 0.5, 0.5, 0.5], ["Al", "2h", 0.5, 0.5, 0.2601], ["Al", "4i", 0, 0.5, 0.1295], ["Al", "4i", 0, 0.5, 0.3914]], "relaxed_in": "r²SCAN", "starting_structure": "a calculated one from the Alexandria database"}, "ground_state": {"method": "r²SCAN", "program": "our DFT code", "energy_above_hull_meV_per_atom": 63, "magnetic_order": "antiferromagnetic"}, "notes_on_the_results": {"notes": ["Within 1.5 eV of the Fermi level the density of states, per eV and atom and averaged over about 0.1 eV, is highest (0.62) at +1.20 eV. Within 1.5 eV of the Fermi level it is lowest (0.32) at the Fermi level."]}, "run_times": {"this_property": ["Our DFT code, r²SCAN single point with density of states (32 atoms, 135 k-points, 640-point k-mesh for the density of states, spin-polarised): 3.0 min on 16 vCPUs (Intel Xeon)."]}}